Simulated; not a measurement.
{"formula": "Ca5(PO4)3Cl", "space_group": "P6_3/m", "property": "phonon spectrum", "method": {"name": "harmonic phonons by finite displacements in r²SCAN", "program": "Our DFT code for the forces and phonopy 4.13 for the interpolation, with our own scripts for the force constants and sums", "known_error": "In our tests of r²SCAN, 11 of 136 crystals with a measured structure had an imaginary mode, and in 7 crystals whose lowest mode was at 20i to 73i cm⁻¹, VASP's lay within 9 cm⁻¹ of it."}, "notes": ["The force constants are from frozen waves at 4 distinct wavevectors, on a superlattice that is at least 13 Å across.", "The LO–TO splitting is from Born charges and ε∞ found by perturbation theory in our DFT code with r²SCAN.", "The zone's boundary is listed only where a wave doubles the cell.", "The dispersion's lines are in the reciprocal axes of the conventional cell, and run from Γ up to the wave that doubles the primitive cell. A point with * is interpolated, which is least sure for the lowest branches, and can make a real mode imaginary. At ζ = 0 the longitudinal modes have their shift for that direction. Only the lowest and the highest modes are listed, and … stands for the rest.", "A negative frequency is an imaginary one.", "The remaining notes are on the crystal's structure and ground state.", "The gap in r²SCAN is typically 20 to 30% too narrow, by our tests."], "caution": "Some of these results are doubtful; see the notes after them.", "structure": {"cell": {"a": 9.709, "c": 6.674}, "sites": [["Ca", "4f", "1/3", "2/3", 0.0046], ["Ca", "6h", 0.2627, 0.0167, 0.25], ["P", "6h", 0.4121, 0.3792, 0.25], ["O", "6h", 0.1458, 0.6472, 0.25], ["O", "6h", 0.5344, 0.131, 0.25], ["O", "12i", 0.0855, 0.3554, 0.5644], ["Cl", "2b", 0, 0, 0]], "relaxed_in": "r²SCAN", "starting_structure": "a calculated one from the Materials Project"}, "values": {"has_imaginary_modes": true, "most_imaginary_frequency_cm-1": -17, "most_imaginary_at": "M", "highest_frequency_cm-1": 1149, "optical_frequencies_at_gamma_cm-1": [22, 79, 79, 87, 87, 95, 95, 95, 116, 118, 118, 121, 130, 130, 137, 137, 139, 139, 148, 152, 152, 160, 162, 164, 164, 165, 172, 172, 180, 193, 193, 197, 197, 201, 201, 201, 210, 212, 216, 216, 224, 225, 225, 230, 230, 233, 236, 236, 237, 237, 246, 255, 257, 257, 257, 269, 271, 277, 281, 281, 282, 282, 284, 284, 289, 295, 295, 312, 328, 416, 418, 418, 432, 432, 439, 439, 449, 461, 461, 468, 480, 549, 550, 550, 556, 556, 559, 563, 563, 572, 584, 584, 598, 598, 598, 608, 612, 616, 616, 952, 953, 956, 956, 959, 959, 1005, 1005, 1017, 1020, 1023, 1026, 1026, 1029, 1029, 1030, 1030, 1050, 1066, 1066, 1081, 1081, 1091, 1149], "frequencies_at_zone_boundary_cm-1": {"M": [-17, 54, 62, 65, 72, 77, 90, 94, 96, 101, 110, 110, 114, 116, 121, 121, 130, 133, 135, 137, 143, 146, 148, 150, 156, 160, 165, 168, 175, 179, 181, 184, 185, 191, 194, 196, 197, 198, 199, 200, 209, 211, 212, 215, 218, 219, 224, 225, 229, 233, 237, 240, 243, 251, 261, 262, 266, 267, 268, 269, 275, 278, 282, 282, 285, 288, 292, 307, 320, 326, 329, 338, 415, 416, 417, 433, 438, 438, 441, 446, 457, 461, 472, 477, 549, 549, 550, 556, 557, 562, 563, 566, 567, 584, 589, 593, 597, 609, 611, 613, 617, 619, 952, 952, 956, 957, 959, 959, 1004, 1007, 1014, 1020, 1022, 1025, 1025, 1033, 1037, 1038, 1044, 1045, 1066, 1074, 1075, 1107, 1130, 1145], "A": [74, 74, 74, 74, 104, 104, 104, 104, 108, 108, 117, 117, 117, 117, 131, 131, 137, 137, 137, 137, 155, 155, 164, 164, 164, 164, 169, 169, 185, 185, 185, 185, 185, 185, 200, 200, 205, 205, 205, 205, 212, 212, 212, 212, 212, 212, 229, 229, 229, 229, 235, 235, 243, 243, 252, 252, 252, 252, 272, 272, 275, 275, 275, 275, 287, 287, 293, 293, 293, 293, 328, 328, 428, 428, 428, 428, 444, 444, 449, 449, 449, 449, 468, 468, 553, 553, 553, 553, 563, 563, 570, 570, 570, 570, 594, 594, 607, 607, 607, 607, 612, 612, 953, 953, 958, 958, 958, 958, 1007, 1007, 1007, 1007, 1017, 1017, 1040, 1040, 1040, 1040, 1076, 1076, 1076, 1076, 1077, 1077, 1119, 1119], "L": [75, 75, 80, 80, 94, 94, 96, 96, 111, 111, 117, 117, 124, 124, 126, 126, 137, 137, 144, 144, 153, 153, 158, 158, 170, 170, 173, 173, 175, 175, 182, 182, 191, 191, 195, 195, 199, 199, 208, 208, 210, 210, 214, 214, 221, 221, 226, 226, 228, 228, 238, 238, 247, 247, 254, 254, 264, 264, 265, 265, 274, 274, 284, 284, 287, 287, 290, 290, 299, 299, 311, 311, 427, 427, 434, 434, 441, 441, 448, 448, 450, 450, 468, 468, 554, 554, 555, 555, 558, 558, 570, 570, 574, 574, 586, 586, 608, 608, 610, 610, 612, 612, 953, 953, 957, 957, 958, 958, 1004, 1004, 1009, 1009, 1015, 1015, 1041, 1041, 1046, 1046, 1062, 1062, 1076, 1076, 1081, 1081, 1123, 1123]}, "dispersion_cm-1": {"(ζ, 0, 0)": {"ζ = 0": [0, 0, 0, 22, 79, 79, 87, 87, 95, 95, 102, 116, 118, 118, 121, 130, 130, 137, 137, 139, 139, 148, 152, "…", 1066, 1066, 1081, 1091, 1129, 1149], "ζ = 1/4*": [-6, 36, 38, 59, 66, 75, 89, 93, 96, 97, 105, 110, 116, 117, 124, "…", 1070, 1078, 1100, 1129, 1147], "ζ = 1/2": [-17, 54, 62, 65, 72, 77, 90, 94, 96, 101, 109, 110, 114, 115, 121, 121, "…", 1074, 1075, 1107, 1130, 1145]}, "(ζ, ζ, 0)": {"ζ = 0": [0, 0, 0, 22, 79, 79, 87, 87, 95, 95, 102, 116, 118, 118, 121, 130, 130, 137, 137, 139, 139, 148, 152, "…", 1066, 1066, 1081, 1091, 1129, 1149], "ζ = 1/3*": [-16, 65, 65, 78, 78, 84, 85, 85, 91, 103, 105, 110, 111, 111, 117, 117, 129, 135, 138, 138, 146, 146, "…", 1043, 1070, 1073, 1073, 1107, 1137, 1137], "ζ = 1/2": [-17, 54, 62, 65, 72, 77, 90, 94, 96, 101, 109, 110, 114, 115, 121, 121, "…", 1074, 1075, 1107, 1130, 1145]}, "(0, 0, ζ)": {"ζ = 0": [0, 0, 0, 27, 79, 79, 87, 87, 95, 95, 95, 116, 118, 118, 121, 130, 130, 137, 137, 139, 139, 152, 152, 153, 160, "…", 1066, 1066, 1081, 1081, 1091, 1101, 1149], "ζ = 1/4*": [46, 46, 82, 82, 83, 83, 84, 92, 98, 105, 105, 113, 113, 121, 126, 132, 132, 136, 136, 141, 141, 150, 160, 160, "…", 1069, 1069, 1081, 1081, 1087, 1106, 1139], "ζ = 1/2": [74, 74, 74, 74, 104, 104, 104, 104, 108, 108, 117, 117, 117, 117, 131, 131, 137, 137, 137, 137, 155, 155, 164, 164, 164, 164, 169, 169, 185, 185, 185, 185, 185, 185, 200, 200, 205, 205, 205, 205, 211, 211, 211, 211, 213, 213, "…", 1017, 1017, 1040, 1040, 1040, 1040, 1076, 1076, 1076, 1076, 1077, 1077, 1119, 1119]}}, "density_of_states": {"bin_width_cm-1": 100, "percent_of_modes": [6, 23, 24, 3, 10, 10, 4, 0, 0, 5, 12, 2], "percent_imaginary": 0.1}, "mean_frequency_cm-1": null, "zero_point_energy_meV_per_atom": null, "vibrational_entropy_J_per_K_mol_atoms": null, "isochoric_heat_capacity_J_per_K_mol_atoms": null}, "ground_state": {"method": "r²SCAN", "program": "our DFT code", "energy_above_hull_meV_per_atom": 0, "magnetic_order": "none"}, "notes_on_the_results": {"notes": ["There are imaginary modes at 1 of the 4 wavevectors that were calculated. The lowest calculated mode is 17i cm⁻¹ at M. It has 79% of its kinetic energy on Cl and 16% on O, and moves the atoms mostly along c. Cl moves furthest. So the crystal would probably distort at 0 K, unless zero-point motion prevents it. Heat can make such a structure stable, which harmonic phonons can't show.", "The optical frequencies at Γ are without the shift of the longitudinal modes, which takes none above the highest.", "The sums over the modes don't count as values, since they need every mode to be real. With every imaginary mode taken as a real one of the same size, the sums over the zone give a mean frequency of 431 cm⁻¹, a zero-point energy of 80.2 meV per atom, and at 298 K an entropy of 19.1 and a heat capacity of 17.6 J/(K·mol of atoms). The lowest gap in the spectrum runs from 357 to 415 cm⁻¹."]}, "run_times": {"this_property": ["Our DFT code, r²SCAN single point, 109 runs: from 15 s (42 atoms, 48 k-points) to 1.7 min (84 atoms, 24 k-points) on 16 vCPUs, summing to 88 min.", "Our DFT code, r²SCAN DFPT permittivity and Born charges with their ground state (42 atoms, 36 k-points, further k-points of its own for the field's response): 39 s on 16 vCPUs (AMD EPYC).", "phonopy, phonon spectrum and thermal properties from given force constants (42 atoms): 13 s on 4 vCPUs (AMD EPYC).", "phonopy, phonon density of states from given force constants (42 atoms): 6 s on 4 vCPUs (AMD EPYC).", "phonopy, phonon dispersion from given force constants (42 atoms): 2 s on 4 vCPUs (AMD EPYC).", "Together these used 24 vCPU-hours."]}}